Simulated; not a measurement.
{"material": "Ta₅B₆ on c-BN(110)", "family": "contacts to nitride semiconductors", "design": {"semiconductor": "c-BN", "face": "(110)", "contact": "Ta5B6"}, "name": "Ta₅B₆ on c-BN(110)", "semiconductor": "c-BN", "semiconductor_face": "(110)", "contact": "Ta5B6", "contact_structure": "relaxed from COD 1511648", "contact_space_group": "Cmmm", "spin": "none, so any magnetic order is left out", "terminating_element": null, "segregated_element": null, "method": "Periodic cells of alternating semiconductor and contact, each with two interfaces and its own orientation of the contact, which takes the strain. The learned potential PET-MAD chose each cell's endings and arrangement. Our DFT code then relaxed all but the semiconductor's middle in r²SCAN (PAW, 480 eV). A barrier joins r²SCAN's Fermi level to the bulk's HSE06 band edges through the electrostatic potential in that middle, with spin–orbit coupling in the valence edge. It and the interface energy are means of the cell's two interfaces. The interface energy is against the bulk semiconductor and the strained contact, whose strain energy is the learned potential's, at the chemical potentials given, which are in the middle of any range that is left free, and against the pure element for any added atoms. That with no reservoir has each cell at the potentials that favour it least, of those that the two crystals allow. A relaxation has settled once its forces are under 0.12 eV/Å and the next step promises under 0.03 eV, or once they are under 0.35 eV/Å and two steps have gained under 0.03 eV.", "check_against_measurements": {"summary": "This method failed its comparison with measurements on such contacts. Against published electron barriers of 13 contacts on GaN and AlN, it was 1.16 eV off (root mean square), though studies of n-type and p-type layers differ by more than that among themselves. Within one study, the difference between two contacts was 1.00 eV off, which is worse than the 0.42 eV of predicting none. AlGaN₂, BN, most compounds and interface energies are unchecked. That comparison came before the search was made to favour stoichiometric faces, and a rerun of most of its cases was still worse than predicting none. The calculated gaps of GaN and AlN are 3.15 and 5.61 eV, against a measured 3.43 (Liu et al., MRS Proceedings) and 6.02 (Physical Review B 82, 075208, 2010). So these values are this method's, and aren't known to be a real contact's.", "properties": {}}, "notes": ["with one cell, the barrier is that of the arrangement found, and another search could give a different one", "every interface is clean and at 0 K; the search lets the outer 3 to 4 Å of each crystal mix, which for a reactive metal can take up most or all of the contact, as that may be only 11 Å thick", "the search is short and can miss the lowest arrangement, and the barriers have no image lowering or band bending", "the k-mesh is shifted to leave out the zone's centre, so states at a band's very edge aren't sampled; a negative barrier means that the Fermi level lies in the band, and its size is rough", "VASP supplied the band edges' small steps from the k-mesh to the true extrema, and the spin–orbit shift", "in choosing the cells, any more or less N than a stoichiometric face has was priced at whichever end of the semiconductor's range of chemical potentials favours it least"], "electron_barrier_eV": 2.91, "hole_barrier_eV": 2.87, "hse06_band_gap_eV": 5.78, "interface_energy_J_per_m2": 4.47, "interface_energy_with_no_reservoir_J_per_m2": 5.15, "values_are": "means over the cells", "cells_without_a_result": 0, "barrier_standard_error_eV": 0.27, "barrier_standard_error_is": "from the 0.27 eV by which such a contact's cells usually scatter", "chemical_potentials_against_the_elements_eV": {"B": -0.78, "N": -1.86, "Ta": -0.93}, "cells": [{"contact_face": "(010)", "contact_strains_percent": [6.1, 1.1], "area_angstrom2": 55.4, "formula": "B126N96Ta30", "electron_barrier_eV": 2.91, "hole_barrier_eV": 2.87, "interface_energy_J_per_m2": 4.47, "k_mesh": [4, 4, 1], "largest_force_eV_per_angstrom": 0.282, "relaxation_settled": true, "thickest_mixed_layer_angstrom": 0.0, "contact_atoms": 60, "contact_atoms_over_3.6_angstrom_from_the_semiconductors": 40, "structure_from_the_learned_potential": {"lattice_angstrom": [[0.0, 7.227, 0.0], [-7.665, 0.0, 0.0], [-2.584, 1.809, 34.146]], "species": ["Ta", "Ta", "Ta", "Ta", "Ta", "B", "B", "B", "B", "B", "B", "B", "B", "B", "B", "Ta", "Ta", "Ta", "Ta", "Ta", "N", "N", "B", "N", "N", "N", "B", "B", "N", "B", "B", "B", "B", "N", "B", "N", "N", "N", "B", "B", "B", "N", "B", "N", "N", "N", "N", "B", "N", "N", "B", "N", "B", "B", "B", "B", "B", "B", "B", "N", "B", "N", "B", "N", "N", "B", "N", "N", "B", "B", "N", "B", "N", "N", "B", "N", "N", "N", "B", "B", "N", "N", "N", "N", "N", "N", "B", "B", "B", "B", "B", "B", "N", "N", "N", "N", "N", "N", "B", "B", "B", "B", "B", "B", "N", "N", "N", "N", "N", "N", "B", "B", "B", "B", "B", "B", "N", "N", "N", "N", "N", "N", "B", "B", "B", "B", "B", "B", "N", "N", "N", "N", "N", "N", "B", "B", "B", "B", "B", "B", "N", "N", "N", "N", "N", "N", "B", "B", "B", "B", "B", "B", "B", "N", "B", "B", "N", "N", "B", "N", "B", "N", "B", "N", "N", "N", "N", "N", "N", "B", "B", "B", "N", "B", "B", "B", "B", "B", "B", "N", "B", "N", "B", "B", "N", "N", "N", "N", "N", "B", "B", "N", "N", "N", "B", "B", "N", "B", "B", "N", "B", "B", "B", "N", "B", "B", "N", "N", "N", "B", "N", "N", "Ta", "Ta", "Ta", "Ta", "Ta", "B", "B", "B", "B", "B", "B", "B", "B", "B", "B", "Ta", "Ta", "Ta", "Ta", "Ta", "Ta", "Ta", "Ta", "Ta", "Ta", "B", "B", "B", "B", "B", "B", "B", "B", "B", "B", "Ta", "Ta", "Ta", "Ta", "Ta"], "cartesian_positions_angstrom": [[-1.434, 4.731, -14.058], [-4.536, 3.282, -14.047], [-6.063, 6.162, -14.031], [-2.974, 0.405, -14.027], [-7.6, 1.827, -13.971], [-3.776, 5.462, -13.354], [-5.31, 1.106, -13.342], [-2.219, 2.573, -13.316], [-6.827, 3.99, -13.265], [-0.67, 6.896, -13.251], [-3.003, 4.043, -12.416], [-4.517, 6.945, -12.376], [-7.563, 5.409, -12.359], [-6.073, 2.534, -12.362], [-1.451, 1.104, -12.258], [-2.28, 6.116, -11.568], [-3.862, 2.005, -11.573], [-0.851, 3.412, -11.466], [-5.2, 4.749, -11.456], [-6.665, 0.204, -11.416], [-5.063, 2.694, -9.596], [-2.522, 2.634, -9.59], [-6.36, 1.84, -9.568], [-5.17, 6.283, -9.573], [-0.014, 2.662, -9.562], [-7.655, 6.342, -9.548], [-1.255, 5.454, -9.548], [-3.842, 5.526, -9.546], [-2.543, 6.309, -9.507], [-6.415, 5.508, -9.439], [-3.814, 1.864, -9.366], [-1.267, 1.93, -9.326], [-5.09, 3.62, -8.318], [-3.825, 4.512, -8.333], [-2.553, 3.641, -8.308], [-1.268, 4.499, -8.313], [-6.395, 4.474, -8.308], [-6.377, 0.899, -8.296], [-5.128, -0.003, -8.288], [-7.646, -0.005, -8.286], [-2.545, -0.011, -8.275], [-1.268, 0.875, -8.301], [-7.664, 3.61, -8.268], [-3.835, 0.856, -8.272], [-2.556, 2.709, -7.031], [-5.103, 2.709, -7.034], [-5.113, 6.305, -7.026], [-1.274, 5.413, -7.005], [-7.662, 6.31, -7.014], [-2.55, 6.31, -7.01], [-6.38, 1.805, -7.004], [-0.005, 2.698, -7.009], [-3.83, 5.414, -7.008], [-6.387, 5.403, -6.997], [-3.835, 1.799, -6.984], [-1.279, 1.806, -6.974], [-2.553, 3.612, -5.734], [-5.109, -0.013, -5.739], [-5.106, 3.607, -5.742], [-1.274, 4.507, -5.745], [-7.664, -0.01, -5.734], [-3.831, 4.508, -5.746], [-7.661, 3.611, -5.732], [-1.283, 0.89, -5.733], [-6.384, 4.505, -5.735], [-2.561, -0.014, -5.728], [-6.385, 0.884, -5.743], [-3.836, 0.892, -5.733], [-3.832, 5.417, -4.461], [-6.385, 5.416, -4.456], [-5.118, 2.702, -4.472], [-1.276, 5.413, -4.46], [-5.11, 6.318, -4.472], [-2.551, 2.702, -4.469], [-6.393, 1.798, -4.464], [0.003, 2.711, -4.471], [-2.554, 6.314, -4.464], [-7.665, 6.315, -4.468], [-3.833, 1.807, -4.458], [-1.27, 1.807, -4.453], [-1.278, 4.517, -3.194], [-1.278, 0.903, -3.194], [-6.387, 4.517, -3.194], [-6.387, 0.903, -3.194], [-3.832, 4.517, -3.194], [-3.832, 0.903, -3.194], [0.0, 0.0, -3.194], [0.0, 3.613, -3.194], [-5.11, 0.0, -3.194], [-5.11, 3.613, -3.194], [-2.555, 0.0, -3.194], [-2.555, 3.613, -3.194], [0.0, 6.323, -1.916], [0.0, 2.71, -1.916], [-5.11, 6.323, -1.916], [-5.11, 2.71, -1.916], [-2.555, 6.323, -1.916], [-2.555, 2.71, -1.916], [-6.387, 1.807, -1.916], [-6.387, 5.42, -1.916], [-3.832, 1.807, -1.916], [-3.832, 5.42, -1.916], [-1.278, 1.807, -1.916], [-1.278, 5.42, -1.916], [-6.387, 0.903, -0.639], [-6.387, 4.517, -0.639], [-3.832, 0.903, -0.639], [-3.832, 4.517, -0.639], [-1.278, 0.903, -0.639], [-1.278, 4.517, -0.639], [-5.11, 3.613, -0.639], [-5.11, 7.227, -0.639], [-2.555, 3.613, -0.639], [-2.555, 7.227, -0.639], [0.0, 3.613, -0.639], [0.0, 7.227, -0.639], [-5.11, 2.71, 0.639], [-5.11, 6.323, 0.639], [-2.555, 2.71, 0.639], [-2.555, 6.323, 0.639], [-7.665, 2.71, 0.639], [-7.665, 6.323, 0.639], [-3.832, 5.42, 0.639], [-3.832, 1.807, 0.639], [-1.278, 5.42, 0.639], [-1.278, 1.807, 0.639], [-6.387, 5.42, 0.639], [-6.387, 1.807, 0.639], [-3.832, 4.517, 1.916], [-3.832, 0.903, 1.916], [-1.278, 4.517, 1.916], [-1.278, 0.903, 1.916], [-6.387, 4.517, 1.916], [-6.387, 0.903, 1.916], [-2.555, 0.0, 1.916], [-2.555, 3.613, 1.916], [0.0, 0.0, 1.916], [0.0, 3.613, 1.916], [-5.11, 0.0, 1.916], [-5.11, 3.613, 1.916], [-2.555, 6.323, 3.194], [-2.555, 2.71, 3.194], [0.0, 6.323, 3.194], [0.0, 2.71, 3.194], [-5.11, 6.323, 3.194], [-5.11, 2.71, 3.194], [-1.278, 1.807, 3.194], [-1.278, 5.42, 3.194], [-6.387, 1.807, 3.194], [-6.387, 5.42, 3.194], [-3.832, 1.807, 3.194], [-3.832, 5.42, 3.194], [0.006, 3.612, 4.459], [-6.378, 0.897, 4.468], [-2.55, 3.612, 4.458], [-5.099, -0.004, 4.461], [-1.268, 0.899, 4.468], [-6.382, 4.512, 4.467], [-5.103, 3.611, 4.462], [-3.828, 4.512, 4.469], [-7.655, -0.004, 4.462], [-3.823, 0.898, 4.471], [-2.544, -0.002, 4.461], [-1.273, 4.513, 4.47], [-2.552, 2.701, 5.734], [-7.659, 2.703, 5.745], [-5.101, 2.7, 5.742], [-5.104, 6.311, 5.74], [-7.654, 6.315, 5.747], [-1.272, 1.802, 5.73], [-6.379, 5.413, 5.731], [-6.376, 1.801, 5.733], [-2.544, 6.316, 5.746], [-3.821, 5.419, 5.735], [-1.267, 5.42, 5.736], [-3.828, 1.8, 5.737], [-0.001, 3.624, 6.983], [-2.561, 3.616, 6.981], [-5.112, -0.012, 6.998], [-1.273, 0.895, 7.004], [-7.661, -0.001, 7.007], [-6.39, 4.51, 7.013], [-5.103, 3.615, 7.005], [-2.551, -0.001, 7.008], [-6.384, 0.896, 7.01], [-3.831, 4.521, 7.024], [-3.837, 0.889, 7.022], [-1.28, 4.519, 7.027], [-2.562, 2.67, 8.263], [-6.394, 5.418, 8.275], [-1.278, 1.794, 8.275], [-7.662, 2.677, 8.297], [-5.109, 2.706, 8.29], [-5.124, 6.278, 8.299], [-3.856, 1.809, 8.288], [-6.374, 1.797, 8.29], [-7.665, 6.303, 8.307], [-1.285, 5.446, 8.308], [-3.821, 5.423, 8.315], [-2.558, 6.316, 8.325], [-7.662, 3.733, 9.322], [-2.543, 3.67, 9.364], [-5.145, 0.083, 9.432], [-1.277, 0.886, 9.505], [-2.575, 0.102, 9.538], [-7.651, 0.035, 9.546], [-6.384, 0.918, 9.552], [-6.409, 4.463, 9.561], [-3.899, 0.858, 9.564], [-5.088, 3.643, 9.566], [-1.25, 4.44, 9.59], [-3.794, 4.499, 9.592], [-5.422, 2.027, 11.423], [-3.939, 6.572, 11.453], [-7.265, 5.22, 11.46], [-2.618, 3.811, 11.569], [-1.03, 0.693, 11.57], [-0.2, 2.911, 12.256], [-4.829, 4.349, 12.361], [-6.315, -0.006, 12.36], [-3.269, 1.531, 12.376], [-1.754, 5.849, 12.415], [-7.087, 1.478, 13.252], [-5.576, 5.803, 13.262], [-0.97, 4.381, 13.312], [-4.059, 2.917, 13.344], [-2.527, 0.044, 13.353], [-6.35, 3.637, 13.972], [-1.723, 2.214, 14.027], [-4.812, 0.745, 14.03], [-3.286, 5.09, 14.045], [-0.184, 6.54, 14.058], [-2.506, 0.038, 15.854], [-4.046, 2.924, 15.842], [-7.109, 1.481, 15.834], [-5.581, 5.81, 15.84], [-0.976, 4.369, 15.842], [-0.21, 6.535, 16.55], [-1.744, 2.202, 16.545], [-4.806, 0.757, 16.54], [-3.276, 5.089, 16.546], [-6.342, 3.645, 16.53], [-0.974, 0.757, 17.605], [-2.51, 3.645, 17.615], [-5.577, 2.202, 17.6], [-4.043, 6.535, 17.595], [-7.108, 5.089, 17.599], [-1.749, 5.81, 18.305], [-3.277, 1.482, 18.312], [-6.338, 0.039, 18.292], [-4.808, 4.37, 18.303], [-0.214, 2.924, 18.303]]}, "structure_relaxed_in_r2scan": {"lattice_angstrom": [[0.0, 7.227, 0.0], [-7.665, 0.0, 0.0], [-2.559, 1.805, 34.163]], "species": ["Ta", "Ta", "Ta", "Ta", "Ta", "B", "B", "B", "B", "B", "B", "B", "B", "B", "B", "Ta", "Ta", "Ta", "Ta", "Ta", "N", "N", "B", "N", "N", "N", "B", "B", "N", "B", "B", "B", "B", "N", "B", "N", "N", "N", "B", "B", "B", "N", "B", "N", "N", "N", "N", "B", "N", "N", "B", "N", "B", "B", "B", "B", "B", "B", "B", "N", "B", "N", "B", "N", "N", "B", "N", "N", "B", "B", "N", "B", "N", "N", "B", "N", "N", "N", "B", "B", "N", "N", "N", "N", "N", "N", "B", "B", "B", "B", "B", "B", "N", "N", "N", "N", "N", "N", "B", "B", "B", "B", "B", "B", "N", "N", "N", "N", "N", "N", "B", "B", "B", "B", "B", "B", "N", "N", "N", "N", "N", "N", "B", "B", "B", "B", "B", "B", "N", "N", "N", "N", "N", "N", "B", "B", "B", "B", "B", "B", "N", "N", "N", "N", "N", "N", "B", "B", "B", "B", "B", "B", "B", "N", "B", "B", "N", "N", "B", "N", "B", "N", "B", "N", "N", "N", "N", "N", "N", "B", "B", "B", "N", "B", "B", "B", "B", "B", "B", "N", "B", "N", "B", "B", "N", "N", "N", "N", "N", "B", "B", "N", "N", "N", "B", "B", "N", "B", "B", "N", "B", "B", "B", "N", "B", "B", "N", "N", "N", "B", "N", "N", "Ta", "Ta", "Ta", "Ta", "Ta", "B", "B", "B", "B", "B", "B", "B", "B", "B", "B", "Ta", "Ta", "Ta", "Ta", "Ta", "Ta", "Ta", "Ta", "Ta", "Ta", "B", "B", "B", "B", "B", "B", "B", "B", "B", "B", "Ta", "Ta", "Ta", "Ta", "Ta"], "cartesian_positions_angstrom": [[-1.51, 4.757, -14.065], [-4.614, 3.306, -14.047], [-6.128, 6.198, -14.02], [-3.052, 0.44, -14.021], [-7.677, 1.869, -13.994], [-3.839, 5.497, -13.322], [-5.395, 1.144, -13.366], [-2.279, 2.585, -13.272], [-6.902, 4.029, -13.287], [-0.749, 6.91, -13.269], [-3.05, 4.054, -12.387], [-4.6, 6.998, -12.376], [-7.656, 5.434, -12.354], [-6.172, 2.6, -12.361], [-1.507, 1.129, -12.271], [-2.308, 6.129, -11.57], [-3.991, 2.021, -11.6], [-0.83, 3.421, -11.46], [-5.25, 4.78, -11.455], [-6.772, 0.305, -11.478], [-5.074, 2.739, -9.618], [-2.516, 2.651, -9.572], [-6.368, 1.834, -9.642], [-5.18, 6.226, -9.594], [-0.031, 2.688, -9.552], [-7.665, 6.363, -9.553], [-1.26, 5.473, -9.547], [-3.848, 5.52, -9.524], [-2.562, 6.322, -9.514], [-6.451, 5.516, -9.424], [-3.808, 1.856, -9.426], [-1.272, 1.931, -9.33], [-5.102, 3.62, -8.348], [-3.834, 4.513, -8.329], [-2.554, 3.642, -8.337], [-1.276, 4.514, -8.309], [-6.408, 4.494, -8.295], [-6.381, 0.913, -8.308], [-5.136, 0.012, -8.319], [-7.651, 0.012, -8.305], [-2.558, 0.006, -8.303], [-1.274, 0.888, -8.288], [-7.671, 3.623, -8.296], [-3.842, 0.879, -8.29], [-2.559, 2.717, -7.025], [-5.109, 2.719, -7.026], [-5.114, 6.314, -7.037], [-1.281, 5.428, -7.024], [-7.666, 6.327, -7.008], [-2.557, 6.329, -7.015], [-6.379, 1.812, -7.033], [-0.003, 2.706, -7.016], [-3.828, 5.423, -7.029], [-6.397, 5.42, -7.008], [-3.841, 1.813, -7.011], [-1.282, 1.821, -6.991], [-2.558, 3.62, -5.75], [-5.11, 0.003, -5.754], [-5.111, 3.616, -5.748], [-1.278, 4.521, -5.745], [-7.664, 0.005, -5.743], [-3.836, 4.519, -5.752], [-7.666, 3.615, -5.747], [-1.284, 0.907, -5.74], [-6.388, 4.518, -5.742], [-2.558, -0.002, -5.741], [-6.384, 0.906, -5.748], [-3.833, 0.908, -5.743], [-3.837, 5.422, -4.471], [-6.385, 5.422, -4.466], [-5.111, 2.708, -4.47], [-1.276, 5.423, -4.468], [-5.111, 6.328, -4.475], [-2.553, 2.714, -4.471], [-6.391, 1.807, -4.471], [-0.002, 2.716, -4.469], [-2.556, 6.32, -4.467], [-7.663, 6.324, -4.468], [-3.831, 1.81, -4.466], [-1.276, 1.81, -4.465], [-1.278, 4.517, -3.194], [-1.278, 0.903, -3.194], [-6.387, 4.517, -3.194], [-6.387, 0.903, -3.194], [-3.832, 4.517, -3.194], [-3.832, 0.903, -3.194], [0.0, 0.0, -3.194], [0.0, 3.613, -3.194], [-5.11, 0.0, -3.194], [-5.11, 3.613, -3.194], [-2.555, 0.0, -3.194], [-2.555, 3.613, -3.194], [0.0, 6.323, -1.916], [0.0, 2.71, -1.916], [-5.11, 6.323, -1.916], [-5.11, 2.71, -1.916], [-2.555, 6.323, -1.916], [-2.555, 2.71, -1.916], [-6.387, 1.807, -1.916], [-6.387, 5.42, -1.916], [-3.832, 1.807, -1.916], [-3.832, 5.42, -1.916], [-1.278, 1.807, -1.916], [-1.278, 5.42, -1.916], [-6.387, 0.903, -0.639], [-6.387, 4.517, -0.639], [-3.832, 0.903, -0.639], [-3.832, 4.517, -0.639], [-1.278, 0.903, -0.639], [-1.278, 4.517, -0.639], [-5.11, 3.613, -0.639], [-5.11, 7.227, -0.639], [-2.555, 3.613, -0.639], [-2.555, 7.227, -0.639], [0.0, 3.613, -0.639], [0.0, 7.227, -0.639], [-5.11, 2.71, 0.639], [-5.11, 6.323, 0.639], [-2.555, 2.71, 0.639], [-2.555, 6.323, 0.639], [-7.665, 2.71, 0.639], [-7.665, 6.323, 0.639], [-3.832, 5.42, 0.639], [-3.832, 1.807, 0.639], [-1.278, 5.42, 0.639], [-1.278, 1.807, 0.639], [-6.387, 5.42, 0.639], [-6.387, 1.807, 0.639], [-3.832, 4.517, 1.916], [-3.832, 0.903, 1.916], [-1.278, 4.517, 1.916], [-1.278, 0.903, 1.916], [-6.387, 4.517, 1.916], [-6.387, 0.903, 1.916], [-2.555, 0.0, 1.916], [-2.555, 3.613, 1.916], [0.0, 0.0, 1.916], [0.0, 3.613, 1.916], [-5.11, 0.0, 1.916], [-5.11, 3.613, 1.916], [-2.555, 6.323, 3.194], [-2.555, 2.71, 3.194], [0.0, 6.323, 3.194], [0.0, 2.71, 3.194], [-5.11, 6.323, 3.194], [-5.11, 2.71, 3.194], [-1.278, 1.807, 3.194], [-1.278, 5.42, 3.194], [-6.387, 1.807, 3.194], [-6.387, 5.42, 3.194], [-3.832, 1.807, 3.194], [-3.832, 5.42, 3.194], [0.0, 3.617, 4.464], [-6.388, 0.904, 4.466], [-2.555, 3.614, 4.468], [-5.11, 0.001, 4.467], [-1.276, 0.901, 4.466], [-6.386, 4.518, 4.466], [-5.109, 3.613, 4.472], [-3.832, 4.517, 4.472], [-7.664, -0.001, 4.47], [-3.834, 0.904, 4.472], [-2.556, 0.002, 4.471], [-1.278, 4.52, 4.469], [-2.556, 2.712, 5.743], [-7.669, 2.709, 5.737], [-5.107, 2.709, 5.749], [-5.106, 6.32, 5.74], [-7.664, 6.324, 5.749], [-1.281, 1.803, 5.742], [-6.386, 5.419, 5.742], [-6.385, 1.807, 5.744], [-2.555, 6.324, 5.75], [-3.829, 5.42, 5.753], [-1.278, 5.424, 5.75], [-3.833, 1.807, 5.75], [-0.002, 3.622, 6.988], [-2.562, 3.62, 7.008], [-5.118, -0.003, 7.006], [-1.282, 0.904, 7.016], [-7.666, 0.009, 7.023], [-6.395, 4.516, 7.014], [-5.107, 3.618, 7.032], [-2.554, 0.001, 7.028], [-6.386, 0.906, 7.013], [-3.834, 4.522, 7.031], [-3.839, 0.897, 7.036], [-1.277, 4.52, 7.028], [-2.564, 2.69, 8.29], [-6.395, 5.43, 8.296], [-1.282, 1.813, 8.301], [-7.663, 2.695, 8.289], [-5.101, 2.719, 8.308], [-5.132, 6.301, 8.296], [-3.856, 1.819, 8.319], [-6.374, 1.822, 8.305], [-7.664, 6.323, 8.308], [-1.276, 5.449, 8.337], [-3.824, 5.43, 8.347], [-2.555, 6.322, 8.33], [-7.659, 3.739, 9.329], [-2.53, 3.666, 9.426], [-5.174, 0.099, 9.422], [-1.286, 0.904, 9.513], [-2.572, 0.103, 9.523], [-7.649, 0.056, 9.545], [-6.389, 0.945, 9.552], [-6.418, 4.496, 9.552], [-3.903, 0.808, 9.594], [-5.092, 3.642, 9.641], [-1.237, 4.459, 9.572], [-3.799, 4.548, 9.618], [-5.5, 2.112, 11.476], [-3.975, 6.586, 11.454], [-7.225, 5.227, 11.457], [-2.721, 3.826, 11.599], [-1.035, 0.708, 11.569], [-0.234, 2.935, 12.269], [-4.9, 4.406, 12.36], [-6.383, 0.014, 12.352], [-3.328, 1.577, 12.375], [-1.778, 5.859, 12.386], [-7.141, 1.489, 13.267], [-5.63, 5.835, 13.285], [-1.007, 4.39, 13.27], [-4.123, 2.949, 13.366], [-2.566, 0.076, 13.321], [-6.405, 3.675, 13.993], [-1.78, 2.246, 14.02], [-4.856, 0.776, 14.019], [-3.342, 5.112, 14.046], [-0.237, 6.562, 14.064], [-2.558, 0.059, 15.858], [-4.104, 2.949, 15.863], [-7.146, 1.509, 15.849], [-5.63, 5.841, 15.859], [-1.026, 4.394, 15.849], [-0.258, 6.566, 16.565], [-1.795, 2.225, 16.551], [-4.856, 0.784, 16.563], [-3.326, 5.113, 16.56], [-6.393, 3.672, 16.551], [-1.023, 0.784, 17.598], [-2.56, 3.672, 17.611], [-5.627, 2.224, 17.611], [-4.09, 6.566, 17.597], [-7.158, 5.112, 17.602], [-1.797, 5.84, 18.302], [-3.314, 1.509, 18.312], [-6.39, 0.059, 18.304], [-4.859, 4.393, 18.313], [-0.272, 2.949, 18.299]]}}], "notes_on_the_results": {"notes": ["the search could add or remove atoms at the chemical potentials given, as if from a reservoir, and the interface energy includes what that gained; had the two crystals been their only source, with pure elements left over, the same cells would give 5.15 J/m², or less if those elements reacted in turn"]}, "run_times": ["structure search with the learned potential PET-MAD, 2 runs (252 to 264 atoms): 997 to 1,881 s each on 16 vCPUs (AMD EPYC, Intel Xeon).", "r²SCAN relaxation in our DFT code (252 atoms): 788 s on 16 vCPUs (Intel Xeon).", "r²SCAN single point in our DFT code (252 atoms): 873 s on 16 vCPUs (Intel Xeon)."]}